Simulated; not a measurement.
{"formula": "Cs4PbBr6", "space_group": "R-3c", "property": "relaxed structure and ground state", "method": {"name": "r²SCAN+D3", "program": "dft", "in_general": "The crystal is relaxed with density functional theory in a plane-wave PAW code, using r²SCAN+D3, with spin. That is r²SCAN, a meta-GGA functional, with the D3(BJ) correction for dispersion forces. DFT starts from a learned potential's guess (PET-MAD or PET-OMat) where that lies near the starting structure, and from the starting structure too where the guess goes far. A few collinear magnetic orders are tried wherever a moment survives, and the relaxation keeps the starting symmetry unless such an order lowers it. All this is at 0 K, for perfectly ordered crystals, without zero-point energy, spin–orbit coupling or a Hubbard U. D3 adds an attraction between pairs of atoms, whose strength goes by their elements and their numbers of neighbours. It is used with Becke–Johnson damping and without its three-body term. D4 has one, but its pair terms differ too, since they depend on charges and have other fitted numbers. In the binding between layers, chains or molecules, that difference outweighed the triples in about half of 38 crystals that we compared. For some elements the pairs' strength can change abruptly with the number of neighbours, which put steps of up to 75 meV per atom in the energies of their measured crystals as we scaled the cells. Such steps turned up with Cr, Mn, Fe, Co, Ni, Ge, Mo, Tc, Ru, Pd, In, Sn, W, Re, Tl and Pb, though seldom with some of them.", "caveats": ["Spin–orbit coupling, which is left out, may narrow this gap. In our tests on 186 insulators with lead, pooled over methods from PBE and r²SCAN to hybrids and G₀W₀, it took 0.3 eV off the gap in the median, and up to 1.4."]}, "notes": ["The dispersion term of r²SCAN+D3 can change abruptly with an atom's number of neighbours. As we scaled measured crystals' cells, this put steps of up to 6 meV per atom in the energies of some with Pb. We didn't check this crystal or its elements' references for such a step. One could make its cell and energy wrong."], "values": {"volume_Å3_per_atom": 42.52, "density_g_per_cm3": 4.33, "formation_energy_eV_per_atom": -1.812, "band_gap_eV": 4.27, "least_direct_gap_eV": 4.27, "magnetic_order": "none"}, "structure": {"cell": {"a": 13.683, "c": 17.308}, "sites": [["Cs", "6a", 0, 0, 0.25], ["Cs", "18e", 0.3763, 0, 0.25], ["Pb", "6b", 0, 0, 0], ["Br", "36f", 0.0293, 0.1939, 0.3982]], "relaxed_in": "r²SCAN+D3", "starting_structure": "a measured one from the Crystallography Open Database", "before_relaxation": {"space_group": "R-3c", "cell": {"a": 13.722, "c": 17.299}, "sites": [["Cs", "6a", 0, 0, 0.25], ["Cs", "18e", 0.3751, 0, 0.25], ["Pb", "6b", 0, 0, 0], ["Br", "36f", 0.029, 0.1926, 0.3985]]}}, "measured": ["Measured at an unlisted temperature: a = 13.722 Å and c = 17.299 Å (Chemistry of Materials, 2017; COD 4002857). The relaxed volume is 0.5% smaller. In the measured cell, the relaxed fractional coordinates put every atom within 0.02 Å of its measured place."], "notes_on_the_results": {"notes": ["Relaxed Cs₄PbBr₆: space group R-3c, 22 atoms in the primitive cell, 42.52 Å³ per atom, 4.33 g/cm³", "Neighbours: Cs1 has 6 Br at 3.57 Å [distorted CsBr₆ trigonal prism]. Cs2 has 8 Br at 3.69 to 3.80 Å. Pb has 6 Br at 3.04 Å [PbBr₆ octahedron]. Br has 1 Pb at 3.04 Å and 5 Cs at 3.57 to 3.80 Å.", "Formation energy: −1.812 eV per atom, from bcc Cs (space group Im-3m), fcc Pb (space group Fm-3m) and solid Br₂ (space group Cmce).", "Magnetism: no moments survive from a start with parallel spins.", "Band gap (r²SCAN+D3): 4.27 eV, direct, at Γ. The valence bands are as high at the zone-boundary point k = (0, 0, 1.5), to within 0.01 eV. Spin–orbit coupling, which is left out, may narrow this gap. In our tests on 186 insulators with lead, pooled over methods from PBE and r²SCAN to hybrids and G₀W₀, it took 0.3 eV off the gap in the median, and up to 1.4. Here k is in the reciprocal axes of the conventional cell."]}, "run_times": {"this_calculation": ["The learned potential PET-MAD, first guess at the structure, which DFT may not use (22 atoms): 13 s on 4 vCPUs (AMD EPYC).", "r²SCAN+D3 single point (22 atoms, 3×3×3 k-mesh, spin-polarised): 7 s on 16 vCPUs (AMD EPYC).", "r²SCAN+D3 relaxation, 2 runs (22 atoms): 7 s (54 k-points, 2 steps) and 47 s (3×3×3 k-mesh, 5 steps) on 16 vCPUs.", "r²SCAN+D3 single point with band energies, 2 runs (22 atoms, 3×3×3 k-mesh): 11 s (bands at 6 k-points) and 12 s (bands at 24 k-points) on 16 vCPUs.", "s-dftd3, D3 dispersion energies at several volumes (22 atoms): 2 s on 4 vCPUs (AMD EPYC).", "Together these used 23 vCPU-minutes."]}}